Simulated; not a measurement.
{"formula": "Y6C3OS2", "space_group": "C2/m", "property": "band gap", "method": {"name": "HSE06, without phonons or spin–orbit coupling, but for the values that name the coupling", "program": "dft", "known_error": "In our tests on 27 semiconductors to which it gave under 1 eV, HSE06 missed the measured gap by 0.2 eV on average."}, "notes": ["The change that spin–orbit coupling makes to the gap is from HSE06 made self-consistent with it.", "Coordinates of k are in the reciprocal axes of the conventional cell."], "caution": "The crystal's structure or ground state is in some doubt; see the notes after the results.", "structure": {"cell": {"a": 16.231, "b": 3.662, "c": 7.475, "beta": 104.62}, "sites": [["Y", "4i", 0.1558, 0, 0.1048], ["Y", "4i", 0.1683, 0, 0.5591], ["Y", "4i", 0.4929, 0, 0.7526], ["C", "2a", 0, 0, 0], ["C", "4i", 0.3364, 0, 0.6625], ["O", "2c", 0, 0, 0.5], ["S", "4i", 0.3331, 0, 0.1668]], "relaxed_in": "r²SCAN", "starting_structure": "a calculated one from the Alexandria database"}, "values": {"band_gap_eV": 0.33, "gap_type": "indirect", "valence_top_at": "Γ", "conduction_bottom_at": "zone-boundary point k = (1, 0, 0)", "least_direct_gap_eV": 0.46, "least_direct_gap_at": "zone-boundary point k = (1, 0, 0)", "band_gap_with_spin_orbit_eV": 0.33, "least_direct_gap_with_spin_orbit_eV": 0.46}, "ground_state": {"method": "r²SCAN", "program": "dft", "energy_above_hull_meV_per_atom": 64, "band_gap_eV": 0.0, "magnetic_order": "none"}, "notes_on_the_results": {"notes": ["The remaining notes are on the crystal's structure and ground state.", "The ground state's bands, in r²SCAN, touch or overlap only slightly, and that functional can close a real gap."]}, "run_times": {"this_property": ["HSE06 single point with band energies, 8 runs (12 atoms): from 15 s (36 k-points, bands at 3 k-points) to 26 s (80 k-points, bands at 5 k-points) on 16 vCPUs (AMD EPYC), summing to 3.0 min.", "r²SCAN+SOC single point with band energies (12 atoms, 60 k-points, with a search for the band edges over many further k-points): 12 s on 16 vCPUs (AMD EPYC).", "HSE06+SOC single point (12 atoms, 60 k-points): 1.9 min on 16 vCPUs (AMD EPYC).", "HSE06+SOC single point with band energies, 3 runs (12 atoms, 60 k-points): from 2.9 min (bands at 5 k-points) to 3.2 min (bands at 10 k-points) on 16 vCPUs (AMD EPYC), summing to 8.9 min.", "Together these used 3.7 vCPU-hours."]}}